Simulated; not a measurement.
{"formula": "CsPb2TiCl8", "space_group": "P-1", "property": "Bader charges", "method": {"name": "r²SCAN+U+rVV10 (U = 1.4 eV on Ti), with Bader's analysis of the density", "program": "our DFT code", "known_error": "In our tests on over 100 crystals, our DFT code's and VASP's mean charges of an element differed by 0.01 e in the median, and by about 0.3 e at most, in perchlorates, where our DFT code's match a calculation with all the electrons."}, "notes": ["A Bader charge is not an oxidation state: in a salt it's usually smaller, and in an alloy it also counts how the atoms share the space.", "Our own script averages the atoms' charges, and gives any maximum of the density on a bond between two like atoms of a non-metal or metalloid to those atoms.", "The values leave out spin–orbit coupling.", "The remaining notes are on the crystal's structure and ground state.", "In our tests on five chlorides and bromides, the gap in r²SCAN with a U was up to 1.5 eV too narrow.", "r²SCAN+U+rVV10 can choose the wrong magnetic order, or give one to a crystal that really has none.", "A U can give moments to a compound with one d electron that really has none, as it does the metal SrVO₃, and VO₂, whose ions really pair."], "caution": "The crystal's structure or ground state is in some doubt; see the notes after the results.", "values": {"mean_charges_e": {"Cs": 0.89, "Pb": 1.34, "Ti": 1.92, "Cl": -0.68}, "mean_basin_volumes_Å3": {"Cs": 36.9, "Pb": 24.7, "Ti": 9.4, "Cl": 31.3}}, "structure": {"cell": {"a": 6.734, "b": 6.578, "c": 8.247, "alpha": 72.29, "beta": 90.92, "gamma": 91.74}, "sites": [["Cs", "1a", 0, 0, 0], ["Pb", "2i", 0.4622, 0.4586, 0.2658], ["Ti", "1g", 0, 0.5, 0.5], ["Cl", "2i", 0.0389, 0.421, 0.2274], ["Cl", "2i", 0.2532, 0.7786, 0.4071], ["Cl", "2i", 0.2499, 0.2417, 0.6261], ["Cl", "2i", 0.4743, 0.7734, 0.9604]], "relaxed_in": "r²SCAN+U+rVV10 (U = 1.4 eV on Ti)", "starting_structure": "a calculated one from the Alexandria database"}, "ground_state": {"method": "r²SCAN+U+rVV10", "program": "our DFT code", "energy_above_hull_meV_per_atom": 40, "magnetic_order": "ferromagnetic", "kind_of_order_is_decided_in_this_method": false}, "notes_on_the_results": {"notes": ["The remaining notes are on the crystal's structure and ground state.", "The magnetic order is undecided, since the lowest states are too close to rank with confidence.", "The gap depends on the order: in r²SCAN+U+rVV10 and on the same k-points, another state, with opposed spins and no net moment, has a gap that is 0.06 eV wider."]}, "run_times": {"this_property": ["Our DFT code, r²SCAN+U+rVV10 single point with Bader charges (12 atoms, 144 k-points, spin-polarised): 66 s on 16 vCPUs (Intel Xeon)."]}}